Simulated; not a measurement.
{"fragment": "Ru(Me-amd)2(CO)2", "formula": "RuC10H18N4O2", "covered_by": "Si*, 30 in the cell, or 17.7 a nm²", "abbreviations": {"Me-amd": "N,N'-dimethylacetamidinate, C4H9N2"}, "face": "Ru(10-15)", "about": "Part of a network of reactions for the thermal atomic layer deposition of Ru on itself. The slab was cut from the crystal at rev-vdW-DF2's lattice (a = 2.711, c = 4.276 Å), and is 7.2 Å thick, with its lowest 50% of atoms held. It has narrow (0001) terraces, between steps of both close-packed sorts. In rev-vdW-DF2's tests of this slab with Cl, CO and an adatom, a finer k-mesh than the energies' moved an energy of adsorption by up to 0.01 eV (0.6%), a wider cell (where the site was the same) by 0.01 eV (0.6%), and more held layers by 0.13 eV (7.0%), where the percentages are of those energies' mean size.", "method": "Plane-wave PAW DFT in our DFT code. rev-vdW-DF2 made the structures and vibrations, from starts that learned potentials proposed, and r²SCAN+rVV10, optB88-vdW and RPBE are single points on those structures. optB88-vdW is close kin to rev-vdW-DF2, so their agreement shows little. RPBE has no dispersion, so it binds large fragments too weakly, to the slab and to each other. A star marks what is adsorbed. Energies are electronic, with no zero-point energy unless they say so. PET-MAD ran with D3 dispersion. The slab is Ru100, with its lowest 50 atoms held, in a cell of 1.69 nm² by 27.5 Å, with a dipole correction. Its k-mesh is 2×2 shifted for structures and 2×2 shifted for energies, which are extrapolated from a Gaussian smearing of 0.2 eV. Each energy had a search for lower electronic states. rev-vdW-DF2's also tested for a magnet, and the other methods have spin only where it found one. In a bond or a structure the slab's atoms are marked (s) and the layer's (l), and z is from the slab's highest atom under the layer alone. Atoms count as bonded within 1.22 times the sum of their covalent radii plus 0.1 Å, and hollows of different stacking aren't told apart. Wavenumbers are with the slab held still, so by the reduced mass the stretch of a bond to one of its atoms is too low, by up to about half where that atom is much the lighter. The layer is held still too, so the stretch of a heavy atom's bond to one of its light atoms can be several times too low. The layer serves as the surface. Its atoms stay near their places in the lowest arrangement found in which all touch the slab, and none of the slab's moves by over about 1.8 Å. Each energy is taken against that layer alone. Whatever the equation names is added to the whole layer. Whether such a layer would form, or last at a process's temperature, isn't tested here.", "the_layer_alone_in_rev-vdW-DF2": {"copies_by_their_bonds": {"Si to 5 Ru": 10, "Si to 3 Ru": 10, "Si to 2 Ru": 5, "Si to 1 Ru": 4, "no bond to the slab": 1}, "contacts_of_bonding_length_between_copies": {"Si–Si": 57}}, "known_errors": ["Against 9 binding energies of H, O and small molecules on Ru, Rh and Ir, derived from measurements, the mean absolute error was 0.33 eV (29% of the mean size) in rev-vdW-DF2, 0.49 (43%) in r²SCAN+rVV10, 0.33 (29%) in optB88-vdW and 0.29 (25%) in RPBE. In rev-vdW-DF2, all of them were too strong. RPBE's error is mostly that of NH₃ and two alkanes, which it binds too weakly or not at all. In rev-vdW-DF2, 7 differences between them of over 0.2 eV (0.61 on average) were 25% off, and 100% had the right sign. So rev-vdW-DF2 missed our pass mark (0.2 eV and 25%, with differences under 50% off and 85% right in sign). Trends between faces are barely tested. No measured case had a halogen, a precursor or a large ligand, or was on Mo or a compound.", "In all 26 whole reactions that were checked against tabulated enthalpies (of metal halides, carbonyls and RuO₄), all four methods put the way from the gaseous precursor to the film too far uphill, by a mean 1.6 to 1.9 eV a molecule (47% to 57% of the mean size). Their spread doesn't show this error, and how it's shared among the steps is unknown.", "That check is of clean faces. Among spectators only two values were checked, water's binding among O on Ru and CO's barrier to burning among O on Rh (with 0.44 of a layer, against the measured 0.5), and the mean absolute error was 0.18 eV (20% of the mean size) in rev-vdW-DF2, 0.33 (37%) in r²SCAN+rVV10, 0.18 (21%) in optB88-vdW and 0.27 (30%) in RPBE. These are too few for a pass.", "A lower arrangement may exist. A fragment that is no step's reactant has seldom had such a start.", "Of 161 random states and tops on covered faces, a search twice as long from another seed found one lower by over 0.1 eV for 29 (18%), by 1.12 eV at most, and only a higher one for 25. It found one for 1 of the 2 that had none.", "In 14 random cases with no spin in the narrower cells, VASP's r²SCAN+rVV10 gave the saddles' heights over their two ends within 0.008 eV of this program's on average (1.0% of their mean size), and 0.04 eV at worst."], "search": "The learned potential PET-MAD relaxed 112 starts, and then 96 changes to the lowest. The starts brought the free molecule down onto the layer, so a lower form may lie behind a barrier. Another learned potential relaxed the lowest again, with more starts. DFT relaxed 4 of the proposed structures.", "reaction": "Ru(Me-amd)2(CO)2(g) → Ru(Me-amd)2(CO)2*", "its_energy_eV": {"covered": {"rev-vdW-DF2": -2.4, "r²SCAN+rVV10": -2.96, "optB88-vdW": -2.58, "RPBE": -0.13, "range": "2.83 eV, 140% of their mean size (0.56 eV without RPBE)", "signs": "agree"}, "clean": {"rev-vdW-DF2": -5.67, "r²SCAN+rVV10": -6.44, "optB88-vdW": -5.54, "RPBE": -1.88}}, "rise_from_the_clean_face_eV": {"rev-vdW-DF2": 3.27, "r²SCAN+rVV10": 3.48, "optB88-vdW": 2.96, "RPBE": 1.75, "range": "1.73 eV, 60% of their mean size (0.52 eV without RPBE)", "signs": "agree"}, "in_rev-vdW-DF2": {"bonded": "Ru to 1 Si; N to 1 Si", "bonded_on_the_clean_face": "Ru to 2 Ru; N to 1 Ru (×3); C to 1 Ru (×3); N to 2 Ru; O to 1 Ru", "bonds_to_the_slab_Å": {"Ru1–Si(l)": [2.47], "N21–Si(l)": [1.79]}, "own_bonds_Å": {"Ru1–N6": 2.07, "C2–N6": 1.44, "N6–C7": 1.34, "C7–C8": 1.5, "Ru1–N12": 2.2, "C7–N12": 1.32, "N12–C13": 1.44, "C17–N21": 1.48, "N21–C22": 1.4, "C22–C23": 1.51, "Ru1–N27": 2.2, "C22–N27": 1.3, "N27–C28": 1.47, "Ru1–C32": 1.91, "C32–O33": 1.16, "Ru1–C34": 1.86, "C34–O35": 1.16}, "bader_charge_e": -0.53, "bader_charges_e": {"Ru1": 0.94, "C2": 0.36, "N6": -1.11, "C7": 1.03, "C8": 0.01, "N12": -1.15, "C13": 0.37, "C17": 0.31, "N21": -1.41, "C22": 0.99, "C23": -0.0, "N27": -1.1, "C28": 0.31, "C32": 0.94, "O33": -1.12, "C34": 0.9, "O35": -1.13}, "work_function_eV": {"the_layer_alone": 4.99, "with_it": 4.11}, "structure_Å": "Ru1 0.00 0.00 4.52; C2 -0.46 3.09 5.27; H3 -0.57 2.99 6.37; H4 -1.46 3.05 4.82; H5 -0.04 4.08 5.04; N6 0.36 2.03 4.72; C7 1.68 1.95 4.90; C8 2.51 3.12 5.34; H9 2.38 3.30 6.42; H10 2.19 4.03 4.81; H11 3.58 2.97 5.14; N12 2.08 0.71 4.69; C13 3.44 0.25 4.82; H14 3.76 -0.27 3.90; H15 3.54 -0.46 5.66; H16 4.14 1.08 4.98; C17 3.29 -3.05 4.47; H18 3.55 -4.10 4.27; H19 3.13 -2.90 5.56; H20 4.14 -2.43 4.16; N21 2.09 -2.60 3.75; C22 0.86 -3.02 4.27; C23 0.73 -4.44 4.77; H24 0.23 -4.47 5.75; H25 1.71 -4.93 4.85; H26 0.14 -5.05 4.07; N27 -0.13 -2.18 4.32; C28 -1.46 -2.73 4.63; H29 -1.71 -2.54 5.69; H30 -1.54 -3.80 4.42; H31 -2.21 -2.22 4.01; C32 -0.04 -0.31 6.41; O33 -0.08 -0.60 7.53; C34 -1.85 0.15 4.43; O35 -3.00 0.35 4.48; Si(l) 0.30 0.14 2.08; Si(l) 2.25 -2.39 1.97"}, "notes": ["Ru(Me-amd)2(CO)2* is bound differently on the clean face (Ru to 2 Ru; N to 1 Ru (×3); C to 1 Ru (×3); N to 2 Ru; O to 1 Ru), so the two faces' values are of unlike states."], "doubts": ["Some of these results are doubtful; see the notes after them."], "notes_on_the_results": {"doubts": ["In rev-vdW-DF2 1 of 4 starts of Ru(Me-amd)2(CO)2* on the clean face didn't stay as they were. The lowest of those became Ru(Me-amd)(CO)2* + Me-amd*, 0.19 eV below the given state, which may be short-lived.", "The layer itself may not last. In rev-vdW-DF2 a structure of it in which a copy rose out of contact with the slab lay 0.25 eV lower, and was set aside."]}, "run_times": ["a search for a fragment's layers with the learned potential PET-MAD (140 atoms): 3,524 s on 16 vCPUs (Intel Xeon).", "anneals by molecular dynamics, and relaxations with a learned potential, and not DFT (130 atoms): 120 s on one shared H100.", "relaxations with a learned potential, and not DFT, 2 runs (130 to 165 atoms): 1 to 59 s each on one shared H100.", "rev-vdW-DF2 relaxation of a slab in our DFT code, 12 runs (130 to 165 atoms): 176 to 4,377 s each on 16 vCPUs (AMD EPYC, Intel Xeon).", "rev-vdW-DF2 single point on a slab in our DFT code, with a search for lower electronic states, 5 runs (130 to 165 atoms): 201 to 2,047 s each on 16 vCPUs (AMD EPYC, Intel Xeon).", "a search for a fragment's poses with the learned potential PET-MAD (165 atoms): 3,275 s on 16 vCPUs (Intel Xeon).", "r²SCAN+rVV10 single point on a slab in our DFT code, with a search for lower electronic states, 2 runs (130 to 165 atoms): 437 to 467 s each on 16 vCPUs (AMD EPYC).", "optB88-vdW single point on a slab in our DFT code, with a search for lower electronic states, 2 runs (130 to 165 atoms): 102 to 108 s each on 16 vCPUs (AMD EPYC, Intel Xeon).", "RPBE single point on a slab in our DFT code, with a search for lower electronic states, 2 runs (130 to 165 atoms): 47 to 174 s each on 16 vCPUs (AMD EPYC, Intel Xeon).", "rev-vdW-DF2 force constants of an adsorbate by finite differences in our DFT code, 6 runs (165 atoms): 1,560 to 2,505 s each on 16 vCPUs (AMD EPYC, Intel Xeon)."]}